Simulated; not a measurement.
{"formula": "BaAl2Si2O8", "space_group": "P-3", "property": "large polarons", "method": {"name": "r²SCAN, by Fröhlich's model and Feynman's solution of it, from the band masses, the Born charges and the vibrations at Γ", "program": "dft", "known_error": "In our tests on six simple semiconductors and halides, the electrons' coupling lay within 20% of the value that follows from measurements in five (listed by Devreese, arXiv:cond-mat/0004497) and was half of it in CuCl (whose measured phonon we took from memory), and holes, edges of d or f bands and compounds of Pb, Bi or Po weren't tested."}, "notes": ["Masses are in electron masses, at the polar phonons' energy from each band edge, and α is the Fröhlich coupling. The model leaves out short-range forces, which can trap a carrier whatever its α.", "The remaining notes are on the crystal's structure and ground state.", "The gap in r²SCAN is typically 20 to 30% too narrow, by our tests."], "structure": {"cell": {"a": 5.297, "c": 7.826}, "sites": [["Ba", "1a", 0, 0, 0], ["Al", "2d", "1/3", "2/3", 0.2953], ["Si", "2d", "1/3", "2/3", 0.7157], ["O", "2d", "1/3", "2/3", 0.5129], ["O", "6g", 0.0112, 0.4381, 0.7923]], "relaxed_in": "r²SCAN", "starting_structure": "a calculated one from the Materials Project"}, "values": {"electron_frohlich_coupling": 3.56, "electron_polaron_binding_meV": 172, "electron_polaron_mass_m_e": 1.1, "hole_frohlich_coupling": 11.9, "hole_polaron_binding_meV": null, "hole_polaron_mass_m_e": null, "mean_longitudinal_polar_phonon_meV": 46}, "ground_state": {"method": "r²SCAN", "program": "dft", "energy_above_hull_meV_per_atom": 0, "magnetic_order": "none"}, "notes_on_the_results": {"notes": ["ε∞ is 2.49 and ε₀ is 7.30, and 1/ε∞ − 1/ε₀, as a mean over directions, is 0.264. The longitudinal polar modes that screen most lie between 14 and 147 meV. One mean stands for them only roughly.", "Electrons, at Γ: the conductivity mass is 0.50, and α uses ⟨√m⟩² = 0.50. Summed over the polar modes, α is 3.56, and with a mean phonon of 46 meV the length √(ħ/2mω) is 12.9 Å. The polaron is bound by 172 meV, and its mass is 1.1.", "Holes, at A: the conductivity mass is 5.0, and α uses ⟨√m⟩² = 5.3, over 2 bands. Summed over the polar modes, α is 11.87, and with a mean phonon of 46 meV the length √(ħ/2mω) is 4.0 Å. The polaron is bound by 814 meV, and its mass is 2300. With the band's anisotropy, the coupling adds to the polaron's mass, to first order, as α = 17.18 would in a round band. The bands' mixing, which is left out, would make the polaron heavier. By direction and band, the masses run from about 1.4 to 31 or more, so one mass stands for them only roughly. The polaron's binding and mass count as no value, since so strongly coupled a carrier may well trap itself and hop, which a large polaron's model doesn't describe. Many carriers would lie further from the edge than the band was followed, so the conductivity mass and the polaron's mass are rough.", "Each band within 0.12 eV of an edge is calculated out to 0.4 Å⁻¹ from it, and interpolated smoothly between the calculated directions. The conductivity mass is from the carriers' mean squared speed in those bands, by Boltzmann's weights. Their kT is set to two fifths of the phonons' energy, so that a parabolic band's current would be carried at that energy.", "For the coupling and the range of masses, a band is taken as a parabola in each direction, which understates α and the polaron's mass where it flattens further out. Where it doesn't reach the phonons' energy, the parabola is fitted where it comes nearest to that, and is rough. In the coupling, a split-off band counts by its Boltzmann factor at 300 K, or is left out if it's over 0.04 eV away and flat in some direction. A polaron's mass is the conductivity mass times the factor that Feynman's whole solution gives for the ellipsoid that best fits its band."]}, "run_times": {"this_property": ["r²SCAN DFPT Γ-point phonons, permittivity and Born charges with their ground state (13 atoms, 48 k-points, 48-point k-mesh for the density and further k-points of its own for the field's response): 13 s on 16 vCPUs (AMD EPYC).", "r²SCAN single point with band energies, 2 runs (13 atoms, 48 k-points, bands at 77 k-points): 11 to 12 s each on 4 vCPUs (AMD EPYC).", "Together these used 5.0 vCPU-minutes."]}}